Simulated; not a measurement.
{"formula": "Y4RuCu2In", "space_group": "R-3m", "property": "Mössbauer parameters", "of": {"nucleus": "99Ru"}, "method": {"name": "r²SCAN", "program": "dft", "known_error": "In our tests its isomer shifts missed 11 measured ones by 0.06 mm/s on average, of a range of 1.9."}, "notes": ["The parameters are for atoms at rest. Velocities are for the γ ray of 89.4 keV. The coupling is eQVzz, for the excited level's tabulated quadrupole moment Q of +231 mb (Stone, IAEA, INDC(NDS)-0833, 2021).", "The isomer shift is against Ru metal, from the density at the nucleus by a straight line that is fitted to the measured shifts of 11 sites. Four of those are complex ions, which we calculated in salts of our own choice. We haven't compared this nucleus's calculated couplings with measured ones.", "Spin–orbit coupling is left out, which can move the gradients at and beside In. In our tests it moved some heavy elements' by next to nothing, and Bi's in Bi₂Se₃ by over half."], "structure": {"cell": {"a": 4.993, "c": 24.434}, "sites": [["Y", "6c", 0, 0, 0.1155], ["Y", "6c", 0, 0, 0.3678], ["Ru", "3a", 0, 0, 0], ["Cu", "6c", 0, 0, 0.2439], ["In", "3b", 0, 0, 0.5]], "relaxed_in": "r²SCAN", "starting_structure": "a calculated one from the Alexandria database"}, "values": {"sites": {"Ru": {"isomer_shift_mm_per_s": 0.15, "quadrupole_coupling_mm_per_s": 0.35, "Vzz_1e21_V_per_m2": 4.54, "asymmetry": 0, "Vzz_axis": "along c (towards a neighbouring Y)"}}}, "ground_state": {"method": "r²SCAN", "program": "dft", "energy_above_hull_meV_per_atom": 27, "magnetic_order": "none"}, "notes_on_the_results": {"notes": ["By Löwdin's projections, Ru's d orbitals hold 7.62 electrons, and dxy + dx²−y² − (dxz + dyz)/2 − dz² is +0.06, with z along the axis of Vzz. These counts move charge from anions to cations, so they compare only between sites with like neighbours, and to about 0.03 electron. A positive imbalance makes Vzz more positive, but uneven p orbitals, which aren't counted, often outweigh it."]}, "run_times": {"this_property": ["r²SCAN single point with electric field gradients, 2 runs (8 atoms): 11 s (1,323 k-points) and 21 s (2,704 k-points) on 16 vCPUs (AMD EPYC).", "r²SCAN single point (8 atoms, 500 k-points): 22 s on 4 vCPUs (AMD EPYC).", "Together these used 10 vCPU-minutes."]}}